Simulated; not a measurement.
{"formula": "Sr5Ge5Si2", "space_group": "C2/m", "property": "orbital make-up of the electronic states", "method": {"name": "r²SCAN, with Löwdin's projections of the states", "program": "our DFT code", "known_error": "In our tests on 61 crystals, our DFT code and VASP agreed within 0.05 eV on a centre and 1 point on a share nine times in ten, but another choice of orbitals often changes a share by 10 to 60% of itself, and typically moves a centre by 0.1 eV, or by 0.3 for an early metal's d and 0.7 for a metal's p."}, "notes": ["Our DFT code projects the states on free atoms' orbitals, made orthogonal by Löwdin's method, and our own script averages over energy, so counts and shares are approximate.", "A shell's centre is the mean energy of the middle 80% of its filled states, over all its element's atoms, and its marks are the means around their 10% and 90% points. Its count includes its share of the bonds, so a formally empty shell has one too.", "Energies are from the Fermi level, and states are counted down to −17 eV. A shell may have gaps between its marks, so its centre is a mean and needn't be a level. Weight in a distant band can pull a mark far out, and the centre too.", "Densities of states are of both spins, and are converged to about 5%, except beside narrow peaks and in dips. Those at the Fermi level are averaged over about 0.1 eV, so beside a steep edge they take in its tail.", "The rest of the states lies in shells that aren't named, such as most elements' outer s, or in no orbital, as between the atoms. Most metals' empty p shells aren't projected on, so their neighbours' counts and shares take in part of that weight.", "The empty d shell of Sr is projected on for the shares, and not for the counts.", "The d shell of Sr is wide enough to take in part of the neighbours' states, so its weight at the Fermi level can be too high."], "values": {"filled_shells": {"Ge 4s": {"electrons_per_atom": 1.6, "centre_eV": -8.21, "lower_mark_eV": -10.6, "upper_mark_eV": -3.8}, "Ge 4p": {"electrons_per_atom": 3.4, "centre_eV": -2.22, "lower_mark_eV": -5.5, "upper_mark_eV": -0.6}, "Si 3p": {"electrons_per_atom": 3.1, "centre_eV": -3.5, "lower_mark_eV": -8.6, "upper_mark_eV": -1.0}}, "states_at_the_fermi_level_per_eV_per_atom": 0.31, "mean_states_per_eV_per_atom_in_ranges_from_the_fermi_level": {"−1.5 to 0 eV": 0.45, "−0.3 to 0 eV": 0.36, "0 to 0.3 eV": 0.39, "0 to 1.5 eV": 0.46}, "shares_at_the_fermi_level_percent": {"Ge 4p": 44, "Sr 4d": 35, "Si 3p": 12, "Ge 4s": 2, "the rest": 6}, "states_at_the_fermi_level_per_eV_per_atom_of_its_element": {"Sr 4d": 0.26, "Ge 4s": 0.017, "Ge 4p": 0.33, "Si 3p": 0.22}}, "structure": {"cell": {"a": 16.187, "b": 4.003, "c": 11.987, "beta": 124.29}, "sites": [["Sr", "2a", 0, 0, 0], ["Sr", "4i", 0.3118, 0, 0.4174], ["Sr", "4i", 0.3767, 0, 0.1803], ["Ge", "2c", 0, 0, 0.5], ["Ge", "4i", 0.07, 0, 0.3236], ["Ge", "4i", 0.3024, 0, 0.8648], ["Si", "4i", 0.3797, 0, 0.7433]], "relaxed_in": "r²SCAN", "starting_structure": "a calculated one from the Alexandria database"}, "ground_state": {"method": "r²SCAN", "program": "our DFT code", "energy_above_hull_meV_per_atom": 92, "magnetic_order": "none"}, "notes_on_the_results": {"notes": ["Within 1.5 eV of the Fermi level the density of states, per eV and atom and averaged over about 0.1 eV, is highest (0.84) at the lower end of that range. Within 1.5 eV of the Fermi level it is lowest (0.31) at the Fermi level."]}, "run_times": {"this_property": ["Our DFT code, r²SCAN single point with density of states, 2 runs (12 atoms, 9×9×9 k-mesh, 17×17×17 k-mesh for the density of states): 6.5 to 9.1 min each on 16 vCPUs (AMD EPYC).", "Of these, the runs added for the analysis of the shells (methods run: r²SCAN) used 1.7 vCPU-hours.", "Of these, the runs added for the analysis of the Fermi level (methods run: r²SCAN) used 2.4 vCPU-hours.", "A calculation may also rest on runs that weren't added for it."]}}